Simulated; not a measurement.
{"formula": "C14H12Br2CoO6", "space_group": "C2/c", "property": "orbital make-up of the electronic states", "method": {"name": "r²SCAN+rVV10, with Löwdin's projections of the states", "program": "our DFT code", "known_error": "In our tests on 61 crystals, our DFT code and VASP agreed within 0.05 eV on a centre and 1 point on a share nine times in ten, but another choice of orbitals often changes a share by 10 to 60% of itself, and typically moves a centre by 0.1 eV, or by 0.3 for an early metal's d and 0.7 for a metal's p."}, "notes": ["Our DFT code projects the states on free atoms' orbitals, made orthogonal by Löwdin's method, and our own script averages over energy, so counts and shares are approximate.", "A shell's centre is the mean energy of the middle 80% of its filled states, over all its element's atoms, and its marks are the means around their 10% and 90% points. Its count includes its share of the bonds, so a formally empty shell has one too.", "Energies are from the valence-band top, and states are counted down to −12 eV. A shell may have gaps between its marks, so its centre is a mean and needn't be a level. Weight in a distant band can pull a mark far out, and the centre too.", "The shares of the highest filled and the lowest empty state are means over any states that are degenerate with them. Those within 0.3 eV can differ, since a flatter band nearby can outweigh that state.", "The rest of the states lies in shells that aren't named, such as most elements' outer s, or in no orbital, as between the atoms. Most metals' empty p shells aren't projected on, so their neighbours' counts and shares take in part of that weight.", "These states are calculated without spin–orbit coupling, which would split Br 4p.", "The remaining notes are on the crystal's structure and ground state.", "Without a U, the gap in r²SCAN+rVV10 of a compound with moments on an open d shell can be several times too narrow.", "r²SCAN+rVV10 can choose the wrong magnetic order, or give one to a crystal that really has none."], "caution": "Some of these results are doubtful; see the notes after them.", "values": {"filled_shells": {"Co 3d": {"electrons_per_atom": 7.2, "centre_eV": -1.89, "lower_mark_eV": -5.2, "upper_mark_eV": -0.1}, "H 1s": {"electrons_per_atom": 0.6, "centre_eV": -7.24, "lower_mark_eV": -10.3, "upper_mark_eV": -4.1}, "C 2p": {"electrons_per_atom": 2.5, "centre_eV": -5.96, "lower_mark_eV": -9.8, "upper_mark_eV": -2.0}, "O 2p": {"electrons_per_atom": 4.8, "centre_eV": -5.43, "lower_mark_eV": -9.0, "upper_mark_eV": -2.0}, "Br 4p": {"electrons_per_atom": 5.0, "centre_eV": -3.43, "lower_mark_eV": -6.4, "upper_mark_eV": -2.0}}, "shares_within_0.3_eV_of_the_valence_band_top_percent": {"Co 3d": 88, "O 2p": 6, "C 2p": 5, "the rest": 1}, "shares_within_0.3_eV_of_the_conduction_band_bottom_percent": {"C 2p": 55, "Co 3d": 27, "O 2p": 16, "the rest": 3}, "shares_of_the_highest_filled_state_percent": {"Co 3d": 87, "O 2p": 8, "C 2p": 3, "the rest": 1}, "shares_of_the_lowest_empty_state_percent": {"C 2p": 76, "O 2p": 21, "the rest": 3}, "other_spins_edge_below_the_valence_band_top_eV": 0.41, "other_spins_edge_above_the_conduction_band_bottom_eV": 0.02, "top_and_bottom_have_opposite_spins": false}, "structure": {"cell": {"a": 29.37, "b": 4.564, "c": 11.573, "beta": 104.75}, "sites": [["Co", "4a", 0, 0, 0], ["H", "8f", -0.0018, 0.4193, 0.1522], ["H", "8f", 0.0434, 0.4561, 0.1149], ["H", "8f", 0.0746, 0.2429, 0.775], ["H", "8f", 0.1303, 0.433, 0.1403], ["H", "8f", 0.1395, 0.014, 0.2783], ["H", "8f", 0.1975, 0.3573, 0.0518], ["C", "8f", 0.0664, 0.1299, 0.8511], ["C", "8f", 0.095, 0.254, 0.5093], ["C", "8f", 0.0986, 0.0942, 0.4056], ["C", "8f", 0.1322, 0.4482, 0.5605], ["C", "8f", 0.1373, 0.1406, 0.3562], ["C", "8f", 0.1697, 0.4907, 0.5112], ["C", "8f", 0.1718, 0.3376, 0.4076], ["O", "8f", 0.0248, 0.3027, 0.1425], ["O", "8f", 0.031, 0.2126, 0.883], ["O", "8f", 0.0599, 0.2284, 0.5579], ["Br", "8f", 0.2233, 0.406, 0.3397]], "relaxed_in": "r²SCAN+rVV10", "starting_structure": "a measured one from the Crystallography Open Database"}, "ground_state": {"method": "r²SCAN+rVV10", "program": "our DFT code", "energy_above_hull_meV_per_atom": 250, "magnetic_order": "ferromagnetic", "kind_of_order_is_decided_in_this_method": false}, "notes_on_the_results": {"notes": ["What a shell has below the lowest energy that is counted, as in the 2s bands of N, O and F, is left out, so its count can be short. That limit may run through a band here, so the marks and centres of H 1s may depend on it.", "The remaining notes are on the crystal's structure and ground state.", "Its volume ends 5% smaller than in the measured structure from which it began. The calculation leaves out thermal and zero-point expansion.", "The magnetic order is undecided, since the lowest states are too close to rank with confidence."]}, "run_times": {"this_property": ["Our DFT code, r²SCAN+rVV10 single point with density of states (70 atoms, 108 k-points, 720-point k-mesh for the density of states, spin-polarised): 13 min on 16 vCPUs (Intel Xeon)."]}}